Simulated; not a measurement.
{"formula": "Rb3NpBr6", "space_group": "P2_1/c", "property": "relaxed structure and formation energy", "method": {"name": "r²SCAN+U (U = 1 eV on Np)", "program": "dft", "known_error": "On 18 oxides and halides of Np and Pu in our tests, each left out of the fit of its elements' energies, it missed measured formation enthalpies by 0.04 eV per atom on average, but, partly against estimated enthalpies, it put some halides 0.05 to 0.27 too low."}, "notes": ["A learned potential took the relaxation's first steps, and DFT finished it. No distortion of lower symmetry was looked for, except any that an order of spins or orbitals brings, so the crystal may be unstable against one.", "The values with spin–orbit coupling rest on a further run, with no atom moved and the spins started along c. All the others leave it out.", "The hull is built from a list of measured and predicted phases of these elements, in the same method. Most of those were relaxed by a learned potential and then loosely by DFT, which in a few left the potential's cell as it was.", "The energies of the metals with a U, and of O₂, F₂ and Cl₂, each have a shift that is fitted to measured formation enthalpies.", "In our tests on halides, partly against estimated enthalpies, the method favoured trivalent Np too much, by up to 0.25 eV per atom, which bears on the energy above the hull.", "A label such as Rb1 counts that element's sites, in the structure's order.", "The formation energy is relative to bcc Rb, Np's fitted energy and solid Br₂.", "Our list of phases has no other structure of this formula, so none was compared.", "The moments on neptunium are the spins alone, without the orbital moment, which opposes the spin and is usually as large or larger. The real moments on neptunium, and their order, may be quite different, or they may vanish.", "Neptunium has no stable isotope, so this crystal is radioactive.", "The formation energy isn't corrected for spin–orbit coupling.", "In our tests on NpO₂ and PuO₂, the gap in r²SCAN+U was 0.9 to 1.4 eV too narrow (against the measured gaps in McCleskey et al., J. Appl. Phys. 113, 013515, 2013).", "With spin–orbit coupling a gap in r²SCAN+U is usually too narrow, so it needn't be nearer the real one than the gap without.", "r²SCAN+U can choose the wrong magnetic order, or give one to a crystal that really has none."], "caution": "Some of these results are doubtful; see the notes after them.", "structure": {"cell": {"a": 8.042, "b": 8.775, "c": 14.308, "beta": 125.76}, "sites": [["Rb", "2a", 0, 0, 0], ["Rb", "4e", 0.2794, 0.0821, 0.7462], ["Np", "2d", 0.5, 0, 0.5], ["Br", "4e", 0.1354, 0.0588, 0.2692], ["Br", "4e", 0.2673, 0.6761, 0.0589], ["Br", "4e", 0.4113, 0.2197, 0.0736]], "relaxed_in": "r²SCAN+U (U = 1 eV on Np)", "before_relaxation": {"source": "a calculated one from the Alexandria database", "space_group": "P2_1/c", "cell": {"a": 8.204, "b": 8.763, "c": 14.379, "beta": 124.76}, "sites": [["Rb", "2a", 0, 0, 0], ["Rb", "4e", 0.2793, 0.0755, 0.7503], ["Np", "2d", 0.5, 0, 0.5], ["Br", "4e", 0.1458, 0.055, 0.2743], ["Br", "4e", 0.2822, 0.6815, 0.0631], ["Br", "4e", 0.4048, 0.2228, 0.0715]]}}, "values": {"formation_energy_eV_per_atom": -2.009, "energy_above_hull_meV_per_atom": 19, "band_gap_eV": 2.86, "gap_is_direct": false, "least_direct_gap_eV": 2.87, "density_g_per_cm3": 3.94, "volume_Å3_per_atom": 40.97, "magnetic_order": "ferromagnetic", "kind_of_order_is_decided_in_this_method": false, "net_moment_μB_per_formula_unit": 4.0, "band_gap_with_spin_orbit_eV": 2.73, "dimensions_of_bonding": 3, "is_polar": false, "nearest_neighbours_Å": {"Np–Br": 2.91, "Rb–Br": 3.36}, "neighbours": {"Rb1": "6 Br (2 at 3.36, 2 at 3.37 and 2 at 3.42 Å) [RbBr₆ octahedron, angles 84 to 96°]", "Rb2": "7 Br at 3.44 to 4.08 Å [1 more Br at 4.33 Å]", "Np": "6 Br (4 at 2.91 and 2 at 2.92 Å) [NpBr₆ octahedron]", "Br1": "1 Np at 2.91 Å and 3 Rb (1 at 3.37 and 2 at 3.44 Å)", "Br2": "1 Np at 2.91 Å and 4 Rb at 3.36 to 4.08 Å", "Br3": "1 Np at 2.92 Å and 3 Rb (1 at 3.42, 1 at 3.51 and 1 at 3.65 Å)"}, "lowest_mixture_of_other_formulas": [{"formula": "Rb2NpBr5", "space_group": "Pnma", "share_of_atoms": 0.8, "formation_energy_eV_per_atom": -2.038, "structure_is_by_analogy": true}, {"formula": "RbBr", "space_group": "Fm-3m", "share_of_atoms": 0.2, "formation_energy_eV_per_atom": -1.989, "structure_is_from": "the Materials Project"}], "energy_above_that_mixture_meV_per_atom": 19}, "notes_on_the_results": {"notes": ["The magnetic order is undecided, since the lowest states are too close to rank with confidence. The spins lie 8.0 Å or more apart and hardly couple, so they would be paramagnetic at all but the lowest temperatures.", "Occupations of the f shells' natural orbitals, out of 1 for each spin, with U = 1 eV on Np: Np, majority 1.00 × 4, 0.04 × 2, 0.01 and minority 0.04, 0.03 × 2, 0.01 × 3, 0.00. These 5f orbitals are found without spin–orbit coupling, which would mix them, so the real states are combinations of them.", "The electrons with a U may settle in several states, and this is the lowest that a search found in this cell.", "The band gap is indirect, from Γ to the zone-boundary point k = (0.5, 0, −1). Both edges of the gap belong to the majority spin. The least direct gap within one spin lies at Γ. Here k is in the reciprocal axes of the conventional cell."]}, "run_times": {"relaxation_and_ground_state": ["The learned potential PET-OMat, first guess at the structure, which DFT may not use (20 atoms): 13 s on 4 vCPUs (AMD EPYC).", "r²SCAN+U single point, 5 runs (20 atoms, spin-polarised): from 65 s (8 k-points, light settings) to 3.8 min (12 k-points) on 4 vCPUs (Intel Xeon), summing to 10 min.", "r²SCAN+U single point, 8 runs (spin-polarised, light settings): from 16 s (20 atoms, 12 k-points) to 62 s (40 atoms, 9 k-points) on 16 vCPUs (Intel Xeon), summing to 4.9 min.", "r²SCAN+U search for the lowest filling of the orbitals, 2 runs (20 atoms, 4 k-points, spin-polarised, light settings): 1.8 to 3.0 min each on 4 vCPUs (Intel Xeon).", "r²SCAN+U relaxation, 3 runs (20 atoms, spin-polarised): from 6.1 min (12 k-points, 11 steps) to 8.3 min (60 k-points, 2 steps) on 16 vCPUs (Intel Xeon), summing to 22 min.", "r²SCAN+U single point with band energies, 3 runs (20 atoms, spin-polarised): from 37 s (8 k-points, bands at 15 k-points) to 2.0 min (60 k-points, bands at 31 k-points) on 16 vCPUs (Intel Xeon), summing to 4.4 min.", "r²SCAN+U+SOC single point with band energies (20 atoms, 8 k-points, bands at 15 k-points): 18 min on 16 vCPUs (Intel Xeon).", "r²SCAN+U+SOC single point with band energies (20 atoms, 8 k-points, with a search for the band edges over many further k-points): 29 min on 32 vCPUs (Intel Xeon).", "Together these used 30 vCPU-hours."]}}